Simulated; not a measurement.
{"what": "Modifying a surface, as before an etch: OH replaced by F, on α-cristobalite SiO₂(101) with 4.9 single silanols per nm²", "coverage": "2 exchanges in the cell, which is 1.2 per nm², or 1/2 for each (1×1) cell of the unreconstructed face", "series": "The coverage changes, through 1, 2, 4, 6 and 8 in the cell.", "method": "Plane-wave PAW DFT in our DFT code, with a smooth cutoff centred on 570 eV, a Γ-centred 2×2 mesh, a dipole correction, and Gaussian smearing of 0.02 eV, extrapolated to zero. Slabs and gases were relaxed in r²SCAN+rVV10. RPBE, rev-vdW-DF2 and HSE06 are single points on the r²SCAN+rVV10 structures and lattice, and of those only rev-vdW-DF2 has dispersion. The cell keeps the untreated lattice, so a modified layer can be strained. Energies have no zero-point, thermal or spin–orbit terms, and none is a barrier. Each slab's energy had a search for lower electronic states, spin-polarised ones included (a lighter one in HSE06). Each gas is the lowest of a few shapes, in each functional's own lowest spin, which needn't be the measured ground state.", "starting_surface": "H₁₆O₆₄Si₃₂, over 163.2 Å². The slab was cut from the bulk crystal, with two sheets of tetrahedra. Its lowest layers are held at the bulk's places, and their cut bonds are capped with H. Its top was annealed with the learned potential PET-MAD-S 1.6, and r²SCAN+rVV10 then chose among several forms.", "search": "Basin hopping with short anneals, on the learned potentials PET-MAD-XS and PET-MAD-S (1.6), which have no spin, tried 4,135 structures, with the added atoms on the surface, in its bonds and beneath it. The lowest structures with other added elements were also tried here, first on a learned potential. The surface's own atoms could move, but none was added or lost beyond the exchange, which fixes only the net composition. A structure didn't count if a molecule had come off (but for a hydride that hydrogen bonds hold), if two like added atoms had bonded, if one lay among the held atoms, or if it stood over 6 Å above the starting top. DFT calculated 16 of them and relaxed 11, with PET-MAD-S choosing the optimiser's steps. The lowest in this cell needn't be the real surface's form, nor one that it can reach.", "known_errors": "This surface's values haven't been checked against measurements. On elemental metals, r²SCAN+rVV10 overbound 14 measured adatoms by a mean 12% of their bonds (0.41 eV), and RPBE erred by 5%. Against nine measured enthalpies of reactions among main-group gases, the bare electronic energies were off by a mean 2% (0.16 eV) in r²SCAN+rVV10, 8% in RPBE, 5% in rev-vdW-DF2 and 2% in HSE06. Against four of tungsten's fluorides, which also lack spin–orbit coupling, r²SCAN+rVV10 overbound by a mean 7% (0.9 eV). Removal energies haven't been checked against measurements, and aren't etch rates. They can jump by several eV between coverages, with how well the hole heals. Of about 1,600 whose remaining atoms another calculation also reached, a fifth were over 10% lower with the rest in its lowest known form. RPBE's removal energies can be far below the others'. In one test each on Si, TiN and HfO₂, relaxing the slabs in RPBE at its own volume raised them by 1, 5 and 19% (up to 0.65 eV), which closed under a fifth of that difference. A second search, twice as hard and from another seed, ended over 0.05 eV a cell above or below the first in 3 of 78 plain overlayers, and in 33 of 76 rebuilt layers. Those 33 differed by a median 3% of the mean reaction energy (0.04 eV), and four by over 10%. On the same structures and one k-point, VASP differed from our DFT code by a mean 0.7% in both 173 reaction energies (0.01 eV) and 100 removal energies (0.03 eV).", "lowest_structure_in_r²SCAN+rVV10": "The added atoms lie on the surface, and break none of its back bonds.", "reaction_energies_eV (negative is downhill)": [{"reaction": "OH(surface) + HF(g) → F(surface) + H₂O(g)", "mean_from_the_starting_surface": {"r²SCAN+rVV10": -0.35, "RPBE": -0.43, "rev-vdW-DF2": -0.32, "HSE06": -0.38}, "methods_on_its_sign": "they agree", "mean_from_1_to_2_in_the_cell": {"r²SCAN+rVV10": -0.35, "RPBE": -0.41, "rev-vdW-DF2": -0.32, "HSE06": -0.37}}, {"reaction": "OH(surface) + 1/2 F₂(g) → F(surface) + 1/2 O₂(g) + 1/2 H₂(g)", "mean_from_the_starting_surface": {"r²SCAN+rVV10": -0.68, "RPBE": -0.76, "rev-vdW-DF2": -0.6, "HSE06": -0.67}, "methods_on_its_sign": "they agree"}], "the_modified_layer": {"about": "All in r²SCAN+rVV10, as means over each group. For the surface's own atoms, two numbers are the values before and after the modification. Bonds are judged by distance. A back bond joins two of the starting surface's atoms, other than H and terminal groups, and counts as broken once it's 25% longer or another atom has gone into it. ICOHP (more negative for a stronger covalent bond, and not a bond energy) and the bond order ICOBI come from our DFT code's own, still provisional projection, and compare only between bonds of the same elements. Bader's charges are left out where their basins are in doubt. Löwdin's depend on the projection, and show only trends.", "added_atoms": [{"atoms": "2 F, bonded to 1 Si", "height_over_those_Å": 1.44, "Bader_charge_e": -0.86, "Löwdin_charge_e": -0.48, "F–Si": {"length_Å": 1.576, "ICOHP_eV": -9.05, "ICOBI": 0.67}}], "lowest_and_highest_added_atom_over_the_starting_top_Å": [-0.54, -0.14], "mean_distance_to_the_nearest_like_added_atom_Å": {"F": 3.74}, "the_surface's_atoms": [{"atoms": "2 Si, bonded to 1 F of the added atoms", "rise_Å": -0.01, "Bader_charge_e": [3.35, 3.37], "change_of_Löwdin_charge_e": 0.07, "back_bonds_an_atom": {"before": 3.0, "kept": 3.0}, "kept_back_bonds": {"to": "O", "length_Å": [1.618, 1.609], "ICOHP_eV": [-8.98, -9.13], "ICOBI": [0.752, 0.769]}}], "broken_back_bonds_in_the_cell": 0}, "levels_eV": {"about": "The edges are the highest filled and lowest empty levels on the mesh, from the vacuum over the top face. The whole slab's are often states of its untreated back. They are a thin slab's, which may be surface states, and aren't the bulk's ionisation energy or electron affinity.", "edges": {"r²SCAN+rVV10": {"before": {"whole_slab": [-8.3, -1.58]}, "after": {"whole_slab": [-8.35, -1.64]}}, "HSE06": {"before": {"whole_slab": [-9.16, -1.4]}, "after": {"whole_slab": [-9.27, -1.46]}}}, "rise_of_the_vacuum_level_over_the_held_atoms'_potential": {"r²SCAN+rVV10": 0.15, "RPBE": 0.14, "rev-vdW-DF2": 0.14, "HSE06": 0.16}}, "other_structures": {"others_that_r²SCAN+rVV10_relaxed_to_within_0.01_to_0.2_eV_a_cell": 6, "some_with_other_sites_or_bonds (which needn't be the next lowest)": [{"r²SCAN+rVV10_energy_above_this_one_eV_a_cell": 0.49, "added_atoms": "1 F bonded to 1 Si; 1 F bonded to 1 Si, with at least one of those over 0.6 Å above it. Broken bonds of the surface's own: 0."}]}, "structure": {"about": "Relaxed in r²SCAN+rVV10, in Cartesian Å, and without its 52 deepest atoms.", "cell": [[12.857, 0.0, 0.0], [-2.052, 12.692, 0.0], [0.0, 0.0, 28.0]], "added": ["F 4.95 11.67 10.19", "F 1.27 11.19 9.79"], "others": ["H 3.65 1.54 10.64", "H -0.36 4.32 10.36", "H 8.72 7.43 10.29", "H 5.93 8.23 10.25", "O 3.02 2.12 10.22", "H 0.72 1.71 10.20", "O 8.43 8.34 10.18", "O -0.76 5.17 10.17", "H 9.82 4.95 10.17", "O 5.06 8.03 9.89", "O -0.17 1.77 9.83", "O 8.92 5.00 9.80", "O 10.04 10.06 8.84", "O 4.66 3.74 8.83", "O 0.90 6.85 8.83", "O 8.39 0.64 8.83", "Si 3.38 2.77 8.77", "Si 8.76 9.07 8.76", "Si 5.10 12.32 8.76", "Si -0.38 5.88 8.75", "O 5.78 0.41 8.43", "O 7.46 9.95 8.40", "Si 4.95 7.44 8.39", "O 2.05 3.60 8.39", "O 11.17 6.76 8.38", "Si 12.47 1.09 8.37", "Si 8.72 4.31 8.34", "Si 1.18 10.56 8.34", "O 2.05 9.21 8.29", "O -1.63 12.39 8.26", "O 9.58 2.95 8.23", "O 5.82 6.09 8.22", "O 10.92 0.75 8.10", "O 7.18 3.90 8.10", "O 3.42 7.04 8.07", "O -0.33 10.17 7.99", "Si 1.94 7.65 7.88", "Si 5.70 4.52 7.87", "Si 9.46 1.39 7.86", "Si 11.06 10.83 7.86", "O 3.60 1.61 7.66", "O 5.28 11.16 7.65", "O -0.16 4.74 7.61", "O 8.99 7.96 7.60", "O 1.77 11.67 7.32", "Si 4.61 0.40 7.31", "O 5.48 8.53 7.30", "Si 6.28 9.93 7.30", "Si 0.89 3.56 7.27", "Si 10.00 6.76 7.25", "O 0.15 2.12 7.23", "O 9.21 5.35 7.20", "O 1.45 7.49 6.35", "O 8.94 1.15 6.35", "O 5.20 4.30 6.34", "O 10.54 10.66 6.34"]}, "run_times": ["r²SCAN+rVV10 relaxation of the starting surface in our DFT code, with other functionals' single points (112 atoms): 327 s on 16 vCPUs (AMD EPYC).", "r²SCAN+rVV10 relaxations of a gas in our DFT code, with other functionals' single points, 5 runs (2 to 3 atoms): 29 to 1,851 s each on 8 vCPUs (AMD EPYC).", "r²SCAN+rVV10 relaxations with the treatment undone, in our DFT code (112 atoms): 1,133 s on 16 vCPUs (Intel Xeon).", "HSE06 single points in our DFT code, from r²SCAN+rVV10's states (112 atoms): 36 s on one H100.", "basin hopping on the learned potentials PET-MAD-XS and PET-MAD-S (1.6), 2 runs (110 atoms): 1,623 to 1,745 s each on 16 vCPUs (AMD EPYC).", "r²SCAN+rVV10 relaxations of a coverage's candidates in our DFT code, with other functionals' single points (110 atoms): 5,970 s on 16 vCPUs (Intel Xeon).", "relaxations with a learned potential, and not DFT (110 atoms): 1 s on one shared H100.", "a look for atoms to remove, on the learned potential PET-MAD-S (1.6): 3 s on 16 vCPUs (Intel Xeon).", "HSE06 single points in our DFT code, from r²SCAN+rVV10's states (110 atoms): 39 s on one H200."]}